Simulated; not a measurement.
{"series": "ZrO2 with n Ce on cation sites, in a cell of 32 formula units, with the dopants in quasi-random arrangement 3, stress-free", "what_changes": "the number n", "about": "These values are gathered from the members' own records, and the series may have further members that aren't given here. A pair of members is compared in the methods that have both. The methods disagree on it if two put it in opposite orders, each by more than any stated margin, and it's otherwise too close to tell if one is within that margin. Signs are counted likewise. A percentage is null where the mean size is within the margin. Agreement between methods doesn't show that they're right.", "quantities": [{"quantity": "the monoclinic (P2₁/c) phase's energy over the polar phase's, in meV per formula unit", "methods_and_checks": ["DFT, from structures that the learned potential PET-MAD proposed. Each semilocal functional has its own relaxations, and any other method is a single point on those of r²SCAN+rVV10. The nearest checks against measurements follow, for r²SCAN+rVV10. The tetragonal phase's energy over the monoclinic's at 0 K, against the heats of that change in hot HfO2 and ZrO2: 28% too high on 2 values (mark 30%); the change is 98% off. This missed our marks. Whether the dopants with which one lab found a high remanent polarisation (Y, La, Sr, Ba, Nd, Sm and Er) favour polar over monoclinic HfO2, at 6.25%, more than those with a low one (Al, Ga, In, Mg, Co and Ni): 42 of 42 pairs go the right way. This met our marks. The order within either group wasn't tested. Which way HfO2's phases move with more Y, Sr, Ba, Mg or Ce, against experiment: 5 of 6 go the right way. This met our marks. The wrong one is Mg's."], "members": [{"member": "n = 0 (Zr32O64)", "r²SCAN+rVV10": -34.2, "r²SCAN": -50.4, "PBEsol": -52.7, "LDA": -39.5, "HSE06": -62.7, "RPA@r²SCAN": -39.3}, {"member": "n = 2 (Zr30Ce2O64)", "r²SCAN+rVV10": -20.5, "r²SCAN": -37.0, "PBEsol": -39.7, "LDA": -25.4, "HSE06": -49.4}, {"member": "n = 4 (Zr28Ce4O64)", "r²SCAN+rVV10": -9.4, "r²SCAN": -26.6, "PBEsol": -29.3, "LDA": -13.9, "HSE06": -39.4}], "agreement": {"margin": 2.0, "all methods": {"on_each_member's_sign": {"agree": 3, "disagree": 0}, "on_each_pair's_order": {"agree": 3, "disagree": 0}}, "r²SCAN against r²SCAN+rVV10": {"on_each_member's_sign": {"agree": 3, "disagree": 0}, "on_each_pair's_order": {"agree": 3, "disagree": 0}, "mean_difference": -16.6, "mean_absolute_difference_as_percent_of_the_mean_size": 77.8, "mean_absolute_difference_in_changes_between_members_as_percent_of_their_mean_size": 4.0}, "PBEsol against r²SCAN+rVV10": {"on_each_member's_sign": {"agree": 3, "disagree": 0}, "on_each_pair's_order": {"agree": 3, "disagree": 0}, "mean_difference": -19.2, "mean_absolute_difference_as_percent_of_the_mean_size": 89.9, "mean_absolute_difference_in_changes_between_members_as_percent_of_their_mean_size": 5.6}, "LDA against r²SCAN+rVV10": {"on_each_member's_sign": {"agree": 3, "disagree": 0}, "on_each_pair's_order": {"agree": 3, "disagree": 0}, "mean_difference": -4.9, "mean_absolute_difference_as_percent_of_the_mean_size": 22.9, "mean_absolute_difference_in_changes_between_members_as_percent_of_their_mean_size": 3.2}, "HSE06 against r²SCAN+rVV10": {"on_each_member's_sign": {"agree": 3, "disagree": 0}, "on_each_pair's_order": {"agree": 3, "disagree": 0}, "mean_difference": -29.1, "mean_absolute_difference_as_percent_of_the_mean_size": 136.3, "mean_absolute_difference_in_changes_between_members_as_percent_of_their_mean_size": 6.0}}}, {"quantity": "the tetragonal (P4₂/nmc) phase's energy over the polar phase's, in meV per formula unit", "methods_and_checks": ["DFT, from structures that the learned potential PET-MAD proposed. Each semilocal functional has its own relaxations, and any other method is a single point on those of r²SCAN+rVV10. The nearest checks against measurements follow, for r²SCAN+rVV10. The tetragonal phase's energy over the monoclinic's at 0 K, against the heats of that change in hot HfO2 and ZrO2: 28% too high on 2 values (mark 30%); the change is 98% off. This missed our marks. Whether the dopants with which one lab found a high remanent polarisation (Y, La, Sr, Ba, Nd, Sm and Er) favour polar over monoclinic HfO2, at 6.25%, more than those with a low one (Al, Ga, In, Mg, Co and Ni): 42 of 42 pairs go the right way. This met our marks. The order within either group wasn't tested. Which way HfO2's phases move with more Y, Sr, Ba, Mg or Ce, against experiment: 5 of 6 go the right way. This met our marks. The wrong one is Mg's."], "members": [{"member": "n = 0 (Zr32O64)", "r²SCAN+rVV10": 26.8, "r²SCAN": 30.4, "PBEsol": 26.0, "LDA": 10.1, "HSE06": 31.7, "RPA@r²SCAN": 24.3}, {"member": "n = 2 (Zr30Ce2O64)", "r²SCAN+rVV10": 16.0, "r²SCAN": 20.6, "PBEsol": 13.9, "LDA": -4.2, "HSE06": 22.1}, {"member": "n = 4 (Zr28Ce4O64)", "r²SCAN+rVV10": 3.6, "r²SCAN": 9.6, "PBEsol": 0.7, "LDA": -19.8, "HSE06": 11.4}], "agreement": {"margin": 2.0, "all methods": {"on_each_member's_sign": {"agree": 1, "disagree": 2}, "on_each_pair's_order": {"agree": 3, "disagree": 0}}, "r²SCAN against r²SCAN+rVV10": {"on_each_member's_sign": {"agree": 3, "disagree": 0}, "on_each_pair's_order": {"agree": 3, "disagree": 0}, "mean_difference": 4.73, "mean_absolute_difference_as_percent_of_the_mean_size": 30.6, "mean_absolute_difference_in_changes_between_members_as_percent_of_their_mean_size": 10.3}, "PBEsol against r²SCAN+rVV10": {"on_each_member's_sign": {"agree": 2, "disagree": 0, "too_close_to_tell": 1}, "on_each_pair's_order": {"agree": 3, "disagree": 0}, "mean_difference": -1.93, "mean_absolute_difference_as_percent_of_the_mean_size": 12.5, "mean_absolute_difference_in_changes_between_members_as_percent_of_their_mean_size": 9.1}, "LDA against r²SCAN+rVV10": {"on_each_member's_sign": {"agree": 1, "disagree": 2}, "on_each_pair's_order": {"agree": 3, "disagree": 0}, "mean_difference": -20.1, "mean_absolute_difference_as_percent_of_the_mean_size": 130.0, "mean_absolute_difference_in_changes_between_members_as_percent_of_their_mean_size": 28.9}, "HSE06 against r²SCAN+rVV10": {"on_each_member's_sign": {"agree": 3, "disagree": 0}, "on_each_pair's_order": {"agree": 3, "disagree": 0}, "mean_difference": 6.27, "mean_absolute_difference_as_percent_of_the_mean_size": 40.5, "mean_absolute_difference_in_changes_between_members_as_percent_of_their_mean_size": 12.5}}}, {"quantity": "the polar phase's gap, in eV", "methods_and_checks": ["DFT, from structures that the learned potential PET-MAD proposed. Each semilocal functional has its own relaxations, and any other method is a single point on those of r²SCAN+rVV10. The gap counts a defect's level. The nearest checks against measurements follow. The HSE06 gap, against a film of Hf0.5Zr0.5O2: 6% too high on 1 value (mark 10%). This met our marks."], "members": [{"member": "n = 0 (Zr32O64)", "r²SCAN+rVV10": 4.4, "r²SCAN": 4.4, "PBEsol": 3.87, "LDA": 3.9, "HSE06": 5.52, "G₀W₀@r²SCAN": 5.76}, {"member": "n = 2 (Zr30Ce2O64)", "r²SCAN+rVV10": 2.38, "r²SCAN": 2.34, "PBEsol": 2.1, "LDA": 2.16, "HSE06": 3.99}, {"member": "n = 4 (Zr28Ce4O64)", "r²SCAN+rVV10": 2.32, "r²SCAN": 2.28, "PBEsol": 2.05, "LDA": 2.1, "HSE06": 3.91}], "agreement": {"margin": 0.03, "all methods": {"on_each_member's_sign": {"agree": 3, "disagree": 0}, "on_each_pair's_order": {"agree": 3, "disagree": 0}}, "r²SCAN against r²SCAN+rVV10": {"on_each_member's_sign": {"agree": 3, "disagree": 0}, "on_each_pair's_order": {"agree": 3, "disagree": 0}, "mean_difference": -0.0267, "mean_absolute_difference_as_percent_of_the_mean_size": 0.9, "mean_absolute_difference_in_changes_between_members_as_percent_of_their_mean_size": 1.9}, "PBEsol against r²SCAN+rVV10": {"on_each_member's_sign": {"agree": 3, "disagree": 0}, "on_each_pair's_order": {"agree": 3, "disagree": 0}, "mean_difference": -0.36, "mean_absolute_difference_as_percent_of_the_mean_size": 11.9, "mean_absolute_difference_in_changes_between_members_as_percent_of_their_mean_size": 12.5}, "LDA against r²SCAN+rVV10": {"on_each_member's_sign": {"agree": 3, "disagree": 0}, "on_each_pair's_order": {"agree": 3, "disagree": 0}, "mean_difference": -0.313, "mean_absolute_difference_as_percent_of_the_mean_size": 10.3, "mean_absolute_difference_in_changes_between_members_as_percent_of_their_mean_size": 13.5}, "HSE06 against r²SCAN+rVV10": {"on_each_member's_sign": {"agree": 3, "disagree": 0}, "on_each_pair's_order": {"agree": 3, "disagree": 0}, "mean_difference": 1.44, "mean_absolute_difference_as_percent_of_the_mean_size": 47.5, "mean_absolute_difference_in_changes_between_members_as_percent_of_their_mean_size": 23.6}}}, {"quantity": "the barrier to uniform reversal by the tetragonal structure, in meV per formula unit", "methods_and_checks": ["DFT, from structures that the learned potential PET-MAD proposed. Each semilocal functional has its own relaxations, and any other method is a single point on those of r²SCAN+rVV10. A barrier is its top over the starting state, so it leaves out the larger climb from any lower structure on the way. Barriers have no measured values. The nearest checks against measurements follow, for r²SCAN+rVV10. The steepest slope of a uniform reversal's energy against its polarisation, on the route where it's least, against the coercive fields along c of (111) HfO2 films with Ce, Y or Zr: 7.7 times as large on 5 values (mark 50%). This missed our marks. Films switch by nuclei and moving walls."], "members": [{"member": "n = 0 (Zr32O64)", "r²SCAN+rVV10": 42.2, "r²SCAN": 40.8, "PBEsol": 41.5, "LDA": 39.0, "HSE06": 41.1, "RPA@r²SCAN": 45.6}, {"member": "n = 2 (Zr30Ce2O64)", "r²SCAN+rVV10": 31.8, "r²SCAN": 31.2, "PBEsol": 30.3, "LDA": 26.6, "HSE06": 31.1}, {"member": "n = 4 (Zr28Ce4O64)", "r²SCAN+rVV10": 22.0, "r²SCAN": 22.0, "PBEsol": 20.0, "LDA": 16.5, "HSE06": 21.7}], "agreement": {"margin": 2.0, "all methods": {"on_each_member's_sign": {"agree": 3, "disagree": 0}, "on_each_pair's_order": {"agree": 3, "disagree": 0}}, "r²SCAN against r²SCAN+rVV10": {"on_each_member's_sign": {"agree": 3, "disagree": 0}, "on_each_pair's_order": {"agree": 3, "disagree": 0}, "mean_difference": -0.667, "mean_absolute_difference_as_percent_of_the_mean_size": 2.1, "mean_absolute_difference_in_changes_between_members_as_percent_of_their_mean_size": 6.9}, "PBEsol against r²SCAN+rVV10": {"on_each_member's_sign": {"agree": 3, "disagree": 0}, "on_each_pair's_order": {"agree": 3, "disagree": 0}, "mean_difference": -1.4, "mean_absolute_difference_as_percent_of_the_mean_size": 4.4, "mean_absolute_difference_in_changes_between_members_as_percent_of_their_mean_size": 6.4}, "LDA against r²SCAN+rVV10": {"on_each_member's_sign": {"agree": 3, "disagree": 0}, "on_each_pair's_order": {"agree": 3, "disagree": 0}, "mean_difference": -4.63, "mean_absolute_difference_as_percent_of_the_mean_size": 14.5, "mean_absolute_difference_in_changes_between_members_as_percent_of_their_mean_size": 11.4}, "HSE06 against r²SCAN+rVV10": {"on_each_member's_sign": {"agree": 3, "disagree": 0}, "on_each_pair's_order": {"agree": 3, "disagree": 0}, "mean_difference": -0.7, "mean_absolute_difference_as_percent_of_the_mean_size": 2.2, "mean_absolute_difference_in_changes_between_members_as_percent_of_their_mean_size": 4.0}}}, {"quantity": "the barrier to uniform reversal across the cation planes, in meV per formula unit", "methods_and_checks": ["DFT, from structures that the learned potential PET-MAD proposed. Each semilocal functional has its own relaxations, and any other method is a single point on those of r²SCAN+rVV10. A barrier is its top over the starting state, so it leaves out the larger climb from any lower structure on the way. Barriers have no measured values. The nearest checks against measurements follow, for r²SCAN+rVV10. The steepest slope of a uniform reversal's energy against its polarisation, on the route where it's least, against the coercive fields along c of (111) HfO2 films with Ce, Y or Zr: 7.7 times as large on 5 values (mark 50%). This missed our marks. Films switch by nuclei and moving walls."], "members": [{"member": "n = 0 (Zr32O64)", "r²SCAN+rVV10": 129.1, "r²SCAN": 142.4, "PBEsol": 134.8, "LDA": 130.7, "HSE06": 163.8, "RPA@r²SCAN": 144.0}, {"member": "n = 2 (Zr30Ce2O64)", "r²SCAN+rVV10": 127.8, "r²SCAN": 140.7, "PBEsol": 133.7, "LDA": 130.8, "HSE06": 161.5}, {"member": "n = 4 (Zr28Ce4O64)", "r²SCAN+rVV10": 126.0, "r²SCAN": 138.7, "PBEsol": 131.6, "LDA": 129.7, "HSE06": 159.2}], "agreement": {"margin": 2.0, "all methods": {"on_each_member's_sign": {"agree": 3, "disagree": 0}, "on_each_pair's_order": {"agree": 0, "disagree": 0, "too_close_to_tell": 3}}, "r²SCAN against r²SCAN+rVV10": {"on_each_member's_sign": {"agree": 3, "disagree": 0}, "on_each_pair's_order": {"agree": 1, "disagree": 0, "too_close_to_tell": 2}, "mean_difference": 13.0, "mean_absolute_difference_as_percent_of_the_mean_size": 10.2, "mean_absolute_difference_in_changes_between_members_as_percent_of_their_mean_size": 19.4}, "PBEsol against r²SCAN+rVV10": {"on_each_member's_sign": {"agree": 3, "disagree": 0}, "on_each_pair's_order": {"agree": 1, "disagree": 0, "too_close_to_tell": 2}, "mean_difference": 5.73, "mean_absolute_difference_as_percent_of_the_mean_size": 4.5, "mean_absolute_difference_in_changes_between_members_as_percent_of_their_mean_size": 9.7}, "LDA against r²SCAN+rVV10": {"on_each_member's_sign": {"agree": 3, "disagree": 0}, "on_each_pair's_order": {"agree": 0, "disagree": 0, "too_close_to_tell": 3}, "mean_difference": 2.77, "mean_absolute_difference_as_percent_of_the_mean_size": 2.2, "mean_absolute_difference_in_changes_between_members_as_percent_of_their_mean_size": 67.7}, "HSE06 against r²SCAN+rVV10": {"on_each_member's_sign": {"agree": 3, "disagree": 0}, "on_each_pair's_order": {"agree": 1, "disagree": 0, "too_close_to_tell": 2}, "mean_difference": 33.9, "mean_absolute_difference_as_percent_of_the_mean_size": 26.5, "mean_absolute_difference_in_changes_between_members_as_percent_of_their_mean_size": 48.4}}}, {"quantity": "the barrier on the lowest free path found, in meV per formula unit", "methods_and_checks": ["DFT, from structures that the learned potential PET-MAD proposed. Each semilocal functional has its own relaxations, and any other method is a single point on those of r²SCAN+rVV10. A barrier is its top over the starting state, so it leaves out the larger climb from any lower structure on the way. On a free path the rows of atoms needn't reverse in step, so its barrier depends on the cell's size. The main method is r²SCAN+rVV10. The other methods have only the saddle that is highest in the main one. Barriers have no measured values. The nearest checks against measurements follow, for r²SCAN+rVV10. The steepest slope of a uniform reversal's energy against its polarisation, on the route where it's least, against the coercive fields along c of (111) HfO2 films with Ce, Y or Zr: 7.7 times as large on 5 values (mark 50%). This missed our marks. Films switch by nuclei and moving walls."], "members": [{"member": "n = 0 (Zr32O64)", "note": "Its rows are in step at its top.", "r²SCAN+rVV10": 42.2, "r²SCAN": 40.8, "PBEsol": 41.6, "LDA": 38.3, "HSE06": 40.9}, {"member": "n = 2 (Zr30Ce2O64)", "r²SCAN+rVV10": 31.0, "r²SCAN": 30.6, "PBEsol": 29.5, "LDA": 25.4, "HSE06": 30.7}, {"member": "n = 4 (Zr28Ce4O64)", "r²SCAN+rVV10": 17.6, "r²SCAN": 18.4, "PBEsol": 15.5, "LDA": 9.7, "HSE06": 18.8}], "agreement": {"margin": 2.0, "all methods": {"on_each_member's_sign": {"agree": 3, "disagree": 0}, "on_each_pair's_order": {"agree": 3, "disagree": 0}}, "r²SCAN against r²SCAN+rVV10": {"on_each_member's_sign": {"agree": 3, "disagree": 0}, "on_each_pair's_order": {"agree": 3, "disagree": 0}, "mean_difference": -0.333, "mean_absolute_difference_as_percent_of_the_mean_size": 2.9, "mean_absolute_difference_in_changes_between_members_as_percent_of_their_mean_size": 8.9}, "PBEsol against r²SCAN+rVV10": {"on_each_member's_sign": {"agree": 3, "disagree": 0}, "on_each_pair's_order": {"agree": 3, "disagree": 0}, "mean_difference": -1.4, "mean_absolute_difference_as_percent_of_the_mean_size": 4.6, "mean_absolute_difference_in_changes_between_members_as_percent_of_their_mean_size": 6.1}, "LDA against r²SCAN+rVV10": {"on_each_member's_sign": {"agree": 3, "disagree": 0}, "on_each_pair's_order": {"agree": 3, "disagree": 0}, "mean_difference": -5.8, "mean_absolute_difference_as_percent_of_the_mean_size": 19.2, "mean_absolute_difference_in_changes_between_members_as_percent_of_their_mean_size": 16.3}, "HSE06 against r²SCAN+rVV10": {"on_each_member's_sign": {"agree": 3, "disagree": 0}, "on_each_pair's_order": {"agree": 3, "disagree": 0}, "mean_difference": -0.133, "mean_absolute_difference_as_percent_of_the_mean_size": 3.1, "mean_absolute_difference_in_changes_between_members_as_percent_of_their_mean_size": 10.2}}}, {"quantity": "the polarisation that reverses by the tetragonal structure, in μC/cm²", "methods_and_checks": ["DFT, from structures that the learned potential PET-MAD proposed. Each semilocal functional has its own relaxations, and any other method is a single point on those of r²SCAN+rVV10. The nearest checks against measurements follow, for r²SCAN+rVV10. The polarisation by the tetragonal route, against spontaneous ones inferred from Y-doped HfO2 films: 12% off on 3 values (mark 20%). This met our marks. That polarisation, against √3 times the remanent one of (111) HfO2 films with Ce, Y or Zr: 2.1 times as large on 5 values (mark 20%); the changes are 46% off; 2 of 2 go the right way. This missed our marks. A remanent value counts only the part of a film that is polar and switches."], "members": [{"member": "n = 0 (Zr32O64)", "r²SCAN+rVV10": 53.7, "r²SCAN": 51.7, "PBEsol": 54.5, "LDA": 56.4}, {"member": "n = 2 (Zr30Ce2O64)", "r²SCAN+rVV10": 51.0, "r²SCAN": 48.9, "PBEsol": 51.5, "LDA": 53.2}, {"member": "n = 4 (Zr28Ce4O64)", "r²SCAN+rVV10": 48.0, "r²SCAN": 45.8, "PBEsol": 48.2, "LDA": 49.5}], "agreement": {"margin": 0.3, "all methods": {"on_each_member's_sign": {"agree": 3, "disagree": 0}, "on_each_pair's_order": {"agree": 3, "disagree": 0}}, "r²SCAN against r²SCAN+rVV10": {"on_each_member's_sign": {"agree": 3, "disagree": 0}, "on_each_pair's_order": {"agree": 3, "disagree": 0}, "mean_difference": -2.1, "mean_absolute_difference_as_percent_of_the_mean_size": 4.1, "mean_absolute_difference_in_changes_between_members_as_percent_of_their_mean_size": 3.5}, "PBEsol against r²SCAN+rVV10": {"on_each_member's_sign": {"agree": 3, "disagree": 0}, "on_each_pair's_order": {"agree": 3, "disagree": 0}, "mean_difference": 0.5, "mean_absolute_difference_as_percent_of_the_mean_size": 1.0, "mean_absolute_difference_in_changes_between_members_as_percent_of_their_mean_size": 10.5}, "LDA against r²SCAN+rVV10": {"on_each_member's_sign": {"agree": 3, "disagree": 0}, "on_each_pair's_order": {"agree": 3, "disagree": 0}, "mean_difference": 2.13, "mean_absolute_difference_as_percent_of_the_mean_size": 4.2, "mean_absolute_difference_in_changes_between_members_as_percent_of_their_mean_size": 21.1}}}, {"quantity": "the polarisation that reverses across the cation planes, in μC/cm²", "methods_and_checks": ["DFT, from structures that the learned potential PET-MAD proposed. Each semilocal functional has its own relaxations, and any other method is a single point on those of r²SCAN+rVV10. The nearest checks against measurements follow, for r²SCAN+rVV10. The polarisation by the tetragonal route, against spontaneous ones inferred from Y-doped HfO2 films: 12% off on 3 values (mark 20%). This met our marks. That polarisation, against √3 times the remanent one of (111) HfO2 films with Ce, Y or Zr: 2.1 times as large on 5 values (mark 20%); the changes are 46% off; 2 of 2 go the right way. This missed our marks. A remanent value counts only the part of a film that is polar and switches."], "members": [{"member": "n = 0 (Zr32O64)", "r²SCAN+rVV10": 66.5, "r²SCAN": 67.8, "PBEsol": 66.2, "LDA": 66.1}, {"member": "n = 2 (Zr30Ce2O64)", "r²SCAN+rVV10": 68.1, "r²SCAN": 69.6, "PBEsol": 68.2, "LDA": 68.3}, {"member": "n = 4 (Zr28Ce4O64)", "r²SCAN+rVV10": 70.5, "r²SCAN": 72.0, "PBEsol": 70.9, "LDA": 71.6}], "agreement": {"margin": 0.3, "all methods": {"on_each_member's_sign": {"agree": 3, "disagree": 0}, "on_each_pair's_order": {"agree": 3, "disagree": 0}}, "r²SCAN against r²SCAN+rVV10": {"on_each_member's_sign": {"agree": 3, "disagree": 0}, "on_each_pair's_order": {"agree": 3, "disagree": 0}, "mean_difference": 1.43, "mean_absolute_difference_as_percent_of_the_mean_size": 2.1, "mean_absolute_difference_in_changes_between_members_as_percent_of_their_mean_size": 5.0}, "PBEsol against r²SCAN+rVV10": {"on_each_member's_sign": {"agree": 3, "disagree": 0}, "on_each_pair's_order": {"agree": 3, "disagree": 0}, "mean_difference": 0.0667, "mean_absolute_difference_as_percent_of_the_mean_size": 0.4, "mean_absolute_difference_in_changes_between_members_as_percent_of_their_mean_size": 17.5}, "LDA against r²SCAN+rVV10": {"on_each_member's_sign": {"agree": 3, "disagree": 0}, "on_each_pair's_order": {"agree": 3, "disagree": 0}, "mean_difference": 0.3, "mean_absolute_difference_as_percent_of_the_mean_size": 0.8, "mean_absolute_difference_in_changes_between_members_as_percent_of_their_mean_size": 37.5}}}]}